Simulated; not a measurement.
{"material": "amorphous B₀.₈Ga₀.₂O₁.₅ on GaN", "family": "amorphous insulators on GaN and silicon carbide", "design": {"channel": "GaN", "host": "B", "guest": "Ga", "share": 0.2, "nitrogen": 0}, "what": "one cell of amorphous B₀.₈Ga₀.₂O₁.₅", "formula": "Ga10B40O75", "method": "Quenched from the melt with the learned potential PET-MAD, which also gave the vibrations, and relaxed with its cell in r²SCAN (our DFT code). The gap with vibrations is from one snapshot, so its difference from the gap at rest is noisy. A gap is at Γ. It passes over one filled level for every 20 anions, and up to as many empty ones that are spread over fewer than ten atoms. The optical permittivity is from r²SCAN in VASP.", "check_against_measurements": {"summary": "Barriers for holes were compared with 18 photoemission values from three groups, mostly of simple oxides on GaN. A change of insulator within one group's values was 0.63 eV off, against 1.03 eV for predicting no change, but among the metal oxides alone it was hardly better than predicting no change. Barriers for electrons failed the same check (1.6 eV off, no better than no change), and oxynitrides, the interface's own dipole and the other properties are unchecked.", "properties": {"barrier for holes": {"bar": "missed, with an error in a change of 0.63 eV, where 0.5 was allowed and predicting no change gives 1.03", "least_change_taken_as_resolved": "0.65 eV"}}, "failed": {"barrier for electrons": "an error in a change of 1.63 eV, against a bar of 0.50 and 1.60 for predicting no change"}}, "known_limit": "Against 12 measured cases on GaN and SiC, ten of this method's conduction edges were within about 0.8 eV, as often high as low. MgO's was about 3 eV too low, and that of an oxide of Al and Ti 1.5 eV too high. So a change in the barrier for electrons between insulators was no better than predicting none.", "caveats": ["By our own rule, a cell is partly crystallised if its cations' strongest Bragg peak is over half a perfect crystal's. Glassy ones have 0.15 to 0.4 of it, and some lie between.", "The hybrid's gaps of these glasses can miss those of real films by about 2 eV either way. Silica's is 9.9 eV against a measured 8.9 (Afanas'ev and Stesmans, 2000), and MgO's barriers on GaN are 2.3 eV for holes and 0.1 for electrons, against a measured 1.2 and 2.8 (Supardan and colleagues, 2019)."], "quench_ps": 14.7, "partly_crystallised": false, "density_g_cm3": 2.22, "optical_permittivity_zz": 2.205, "gap_ev": {"r2scan": 4.955, "hse06": 6.194, "dielectric_dependent_pbe0": 9.126, "dielectric_dependent_pbe0_with_vibrations": 8.718}, "cations": {"B": {"anions_around": 3.05, "median_bond_angstrom": 1.369}, "Ga": {"anions_around": 4.4, "median_bond_angstrom": 1.888}}, "largest_force_left_ev_angstrom": 0.026, "structure_from_learned_potential": {"lattice_angstrom": [[12.033, 0.0, 0.0], [0.0, 12.033, 0.0], [0.0, 0.0, 12.033]], "sites_fractional": [["B", 0.6215, 0.5924, 0.2892], ["O", 0.4308, 0.2922, 0.2609], ["O", 0.9395, 0.6306, 0.8624], ["O", 0.5637, 0.8739, 0.1854], ["B", 0.3574, 0.2739, 0.7889], ["B", 0.1794, 0.8675, 0.2291], ["O", 0.497, 0.6858, 0.7715], ["Ga", 0.5457, 0.4004, 0.6038], ["B", 0.6407, 0.4169, 0.1079], ["B", 0.0264, 0.009, 0.2845], ["B", 0.7134, 0.9304, 0.6054], ["O", 0.3677, 0.8288, 0.7787], ["O", 0.5595, 0.3414, 0.4516], ["O", 0.2574, 0.2313, 0.3361], ["O", 0.6326, 0.355, 0.0047], ["B", 0.5147, 0.7521, 0.1898], ["B", 0.7399, 0.3056, 0.9787], ["O", 0.0968, 0.71, 0.6659], ["B", 0.7847, 0.8563, 0.0311], ["B", 0.0646, 0.2958, 0.4438], ["O", 0.6522, 0.8344, 0.6093], ["B", 0.2953, 0.3936, 0.0855], ["O", 0.9223, 0.0044, 0.3331], ["O", 0.0919, 0.9188, 0.2814], ["O", 0.0377, 0.4601, 0.8476], ["O", 0.6613, 0.493, 0.6174], ["O", 0.1173, 0.5262, 0.1774], ["Ga", 0.8299, 0.32, 0.2055], ["O", 0.6004, 0.7033, 0.2583], ["O", 0.2573, 0.34, 0.1771], ["Ga", 0.7713, 0.2334, 0.6226], ["O", 0.8869, 0.4575, 0.2561], ["O", 0.8134, 0.2193, 0.3119], ["B", 0.865, 0.2051, 0.4096], ["O", 0.2084, 0.5544, 0.6911], ["O", 0.7948, 0.6663, 0.7338], ["O", 0.5503, 0.83, 0.4376], ["O", 0.1744, 0.8639, 0.7633], ["O", 0.7275, 0.9961, 0.3789], ["B", 0.2485, 0.2164, 0.4478], ["B", 0.0263, 0.1966, 0.966], ["O", 0.0139, 0.1382, 0.0647], ["O", 0.6276, 0.5263, 0.1032], ["Ga", 0.4911, 0.3884, 0.9346], ["B", 0.8283, 0.637, 0.8369], ["B", 0.4967, 0.5755, 0.7853], ["Ga", 0.0458, 0.4229, 0.257], ["B", 0.6992, 0.0778, 0.4654], ["B", 0.8331, 0.5601, 0.2598], ["B", 0.5553, 0.8209, 0.5494], ["O", 0.46, 0.7941, 0.6076], ["O", 0.126, 0.2444, 0.945], ["O", 0.1516, 0.244, 0.4999], ["O", 0.4042, 0.7409, 0.2029], ["O", 0.8397, 0.1655, 0.7327], ["O", 0.7537, 0.62, 0.9193], ["B", 0.7706, 0.4724, 0.5927], ["O", 0.0842, 0.396, 0.397], ["O", 0.6601, 0.3582, 0.2029], ["B", 0.8396, 0.6603, 0.6278], ["B", 0.3295, 0.7307, 0.2903], ["O", 0.8187, 0.3146, 0.0554], ["O", 0.3581, 0.5217, 0.5085], ["O", 0.8188, 0.3713, 0.5879], ["O", 0.0738, 0.894, 0.9777], ["B", 0.3206, 0.2878, 0.2606], ["B", 0.1316, 0.524, 0.0677], ["O", 0.3495, 0.6554, 0.3701], ["B", 0.6036, 0.8474, 0.0806], ["B", 0.2673, 0.8553, 0.8249], ["O", 0.9802, 0.7891, 0.1162], ["O", 0.8013, 0.8467, 0.2944], ["O", 0.5355, 0.5272, 0.3102], ["O", 0.942, 0.1987, 0.8924], ["Ga", 0.1548, 0.3745, 0.8791], ["O", 0.2261, 0.6697, 0.5257], ["Ga", 0.6521, 0.8472, 0.3299], ["O", 0.8372, 0.5641, 0.5699], ["B", 0.979, 0.8621, 0.0278], ["B", 0.0176, 0.5578, 0.8993], ["O", 0.6658, 0.0249, 0.5657], ["Ga", 0.3197, 0.4667, 0.6461], ["Ga", 0.5413, 0.3787, 0.3057], ["O", 0.2669, 0.8775, 0.9371], ["O", 0.0004, 0.2918, 0.1873], ["B", 0.1824, 0.8857, 0.0129], ["O", 0.7316, 0.5653, 0.3082], ["B", 0.0897, 0.8143, 0.7067], ["B", 0.8466, 0.207, 0.8348], ["O", 0.5283, 0.5356, 0.891], ["B", 0.8991, 0.8507, 0.6405], ["O", 0.2126, 0.4503, 0.0193], ["B", 0.3103, 0.6155, 0.4694], ["O", 0.4619, 0.496, 0.7128], ["O", 0.0742, 0.5886, 0.9954], ["O", 0.2355, 0.7939, 0.2934], ["O", 0.8208, 0.932, 0.6405], ["B", 0.0284, 0.1816, 0.1679], ["O", 0.3322, 0.1733, 0.5135], ["O", 0.8829, 0.7538, 0.5814], ["B", 0.1796, 0.6431, 0.6264], ["O", 0.0608, 0.1122, 0.2513], ["O", 0.8779, 0.9029, 0.9893], ["O", 0.893, 0.6445, 0.2152], ["O", 0.3975, 0.3345, 0.6051], ["B", 0.4404, 0.771, 0.7161], ["O", 0.7875, 0.7608, 0.0941], ["O", 0.5554, 0.7437, 0.0583], ["O", 0.9946, 0.8747, 0.6958], ["B", 0.8858, 0.7334, 0.1476], ["O", 0.6144, 0.1526, 0.4257], ["O", 0.4009, 0.3985, 0.0526], ["B", 0.3552, 0.2259, 0.6106], ["O", 0.7514, 0.261, 0.8775], ["O", 0.8029, 0.1483, 0.4922], ["O", 0.4544, 0.2766, 0.845], ["O", 0.3368, 0.1871, 0.7149], ["B", 0.5933, 0.2391, 0.4904], ["O", 0.6136, 0.2483, 0.6057], ["Ga", 0.6234, 0.6215, 0.9853], ["B", 0.825, 0.949, 0.3358], ["O", 0.211, 0.887, 0.122], ["O", 0.6797, 0.9013, 0.0175], ["O", 0.2811, 0.3626, 0.794], ["O", 0.9661, 0.2403, 0.4434]]}, "structure_after_r2scan": {"lattice_angstrom": [[11.555, 0.007, 0.083], [0.007, 12.456, -0.426], [0.083, -0.426, 12.124]], "sites_fractional": [["B", 0.6219, 0.5939, 0.3114], ["O", 0.4218, 0.3289, 0.2329], ["O", 0.8479, 0.5415, 0.8659], ["O", 0.5625, 0.8633, 0.2222], ["B", 0.3534, 0.2763, 0.7605], ["B", 0.1884, 0.8697, 0.2422], ["O", 0.4577, 0.682, 0.8061], ["Ga", 0.5542, 0.4111, 0.6031], ["B", 0.637, 0.4192, 0.1011], ["B", 0.0327, 0.0231, 0.2646], ["B", 0.7357, 0.9595, 0.6019], ["O", 0.3786, 0.8497, 0.7726], ["O", 0.5701, 0.3477, 0.4433], ["O", 0.2627, 0.2339, 0.3073], ["O", 0.6211, 0.3566, 0.9964], ["B", 0.5141, 0.7445, 0.2218], ["B", 0.7325, 0.3087, 0.9643], ["O", 0.1047, 0.7246, 0.7303], ["B", 0.7922, 0.8254, 0.0559], ["B", 0.074, 0.3088, 0.4193], ["O", 0.6673, 0.8838, 0.6491], ["B", 0.267, 0.3834, 0.0597], ["O", 0.9192, 0.0236, 0.301], ["O", 0.1002, 0.9369, 0.2779], ["O", 0.9986, 0.418, 0.818], ["O", 0.6736, 0.5015, 0.6268], ["O", 0.1026, 0.517, 0.152], ["Ga", 0.8243, 0.3172, 0.1899], ["O", 0.6077, 0.7001, 0.2834], ["O", 0.2362, 0.3305, 0.151], ["Ga", 0.7917, 0.2533, 0.6091], ["O", 0.8851, 0.45, 0.249], ["O", 0.8033, 0.2262, 0.2959], ["B", 0.8655, 0.2165, 0.387], ["O", 0.1995, 0.558, 0.7189], ["O", 0.8378, 0.6939, 0.7567], ["O", 0.585, 0.823, 0.4748], ["O", 0.1821, 0.8942, 0.7894], ["O", 0.7282, 0.0027, 0.3732], ["B", 0.2599, 0.2293, 0.4193], ["B", 0.0198, 0.1724, 0.9364], ["O", 0.0399, 0.1338, 0.0388], ["O", 0.6349, 0.5258, 0.1015], ["Ga", 0.481, 0.3892, 0.9214], ["B", 0.7968, 0.6359, 0.8399], ["B", 0.4804, 0.5762, 0.7986], ["Ga", 0.049, 0.4147, 0.2369], ["B", 0.7055, 0.0896, 0.4589], ["B", 0.8356, 0.5508, 0.2711], ["B", 0.5873, 0.8268, 0.5871], ["O", 0.5102, 0.7648, 0.6423], ["O", 0.1096, 0.2151, 0.8817], ["O", 0.1616, 0.2608, 0.4767], ["O", 0.4009, 0.7307, 0.2403], ["O", 0.8613, 0.187, 0.7144], ["O", 0.7039, 0.6774, 0.898], ["B", 0.7892, 0.4836, 0.6017], ["O", 0.0984, 0.4017, 0.3729], ["O", 0.6547, 0.3643, 0.193], ["B", 0.8641, 0.6725, 0.6469], ["B", 0.3163, 0.7315, 0.3216], ["O", 0.8143, 0.3214, 0.0398], ["O", 0.321, 0.5189, 0.5135], ["O", 0.8392, 0.3858, 0.5809], ["O", 0.0921, 0.8661, 0.0023], ["B", 0.3125, 0.2981, 0.2337], ["B", 0.0916, 0.4954, 0.0435], ["O", 0.3229, 0.6621, 0.4007], ["B", 0.6027, 0.8337, 0.1161], ["B", 0.2826, 0.8693, 0.8389], ["O", 0.9974, 0.7596, 0.132], ["O", 0.8155, 0.8522, 0.2981], ["O", 0.5291, 0.5336, 0.3238], ["O", 0.9093, 0.1618, 0.8998], ["Ga", 0.13, 0.3498, 0.8458], ["O", 0.2243, 0.6834, 0.575], ["Ga", 0.6648, 0.8462, 0.3522], ["O", 0.8587, 0.5731, 0.5943], ["B", 0.9947, 0.8317, 0.0511], ["B", 0.9549, 0.4992, 0.8845], ["O", 0.6833, 0.0461, 0.5623], ["Ga", 0.3067, 0.4685, 0.6508], ["Ga", 0.5393, 0.3897, 0.3056], ["O", 0.2914, 0.8706, 0.9519], ["O", 0.9968, 0.2839, 0.1668], ["B", 0.2062, 0.8698, 0.0321], ["O", 0.733, 0.5572, 0.3271], ["B", 0.1001, 0.8349, 0.7337], ["B", 0.842, 0.2044, 0.8225], ["O", 0.5184, 0.5329, 0.8963], ["B", 0.9193, 0.8614, 0.6266], ["O", 0.1725, 0.4192, 0.9924], ["B", 0.2879, 0.6203, 0.4969], ["O", 0.458, 0.5042, 0.7117], ["O", 0.009, 0.5385, 0.9814], ["O", 0.2251, 0.8013, 0.3172], ["O", 0.8526, 0.9453, 0.5949], ["B", 0.0369, 0.179, 0.1428], ["O", 0.3501, 0.192, 0.4783], ["O", 0.895, 0.758, 0.5882], ["B", 0.1772, 0.6524, 0.6734], ["O", 0.0715, 0.1155, 0.2241], ["O", 0.89, 0.871, 0.0176], ["O", 0.8982, 0.6354, 0.2385], ["O", 0.4023, 0.3457, 0.5938], ["B", 0.4504, 0.7677, 0.7389], ["O", 0.7968, 0.7285, 0.1053], ["O", 0.5481, 0.7349, 0.0911], ["O", 0.0121, 0.8901, 0.6898], ["B", 0.8973, 0.7088, 0.1626], ["O", 0.6127, 0.157, 0.4244], ["O", 0.374, 0.4039, 0.0284], ["B", 0.3638, 0.2389, 0.582], ["O", 0.7434, 0.2644, 0.8603], ["O", 0.8124, 0.1639, 0.4747], ["O", 0.4497, 0.2822, 0.8216], ["O", 0.3392, 0.1942, 0.6783], ["B", 0.6013, 0.2503, 0.4825], ["O", 0.6267, 0.2678, 0.5963], ["Ga", 0.6135, 0.6212, 0.9978], ["B", 0.8297, 0.959, 0.3241], ["O", 0.2391, 0.8709, 0.1392], ["O", 0.6875, 0.8783, 0.0576], ["O", 0.2681, 0.3586, 0.7699], ["O", 0.9711, 0.2567, 0.412]]}, "run_times": ["r²SCAN and HSE06 on the channel's crystal in our DFT code (4 atoms): 11 s on 16 vCPUs (Intel Xeon).", "melt, quench and vibrations of the glass with PET-MAD, 6 runs (125 atoms): 2,981 to 3,086 s each on 4 vCPUs (AMD EPYC).", "r²SCAN relaxation of the glass in our DFT code, 6 runs (125 atoms): 548 to 1,232 s each on 16 vCPUs (AMD EPYC, Intel Xeon).", "levels of the glass in our DFT code, once with HSE06 and twice with dielectric-dependent PBE0, 6 runs (125 atoms): 271 to 444 s each on 16 vCPUs (AMD EPYC).", "melt and quench of the insulator on the channel with PET-MAD, 10 runs (312 atoms): 789 to 1,747 s each on 16 vCPUs (AMD EPYC, Intel Xeon).", "r²SCAN relaxation of the stack in our DFT code, 10 runs (402 atoms): 391 to 982 s each on 16 vCPUs (AMD EPYC, Intel Xeon)."]}